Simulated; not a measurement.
{"formula": "ThGeO4", "space_group": "I4_1/amd", "property": "phonon spectrum", "method": {"name": "harmonic phonons by finite displacements in r²SCAN", "program": "The DFT code for the forces and phonopy 4.13 for the interpolation, with our own scripts for the force constants and sums", "known_error": "In our tests of r²SCAN on insulators without moments, the highest optical frequency at Γ, without any longitudinal shift, was typically 1.3% from the measured one (91 crystals) and the entropy at 298 K 1.2% (62), with nine in ten within about 6 and 4%, but one soft polar mode was 30% too low."}, "notes": ["The force constants are from frozen waves at 7 distinct wavevectors, on a superlattice that is at least 13 Å across.", "The LO–TO splitting is from Born charges and ε∞ found by perturbation theory with r²SCAN.", "The optical frequencies at Γ are without the shift of the longitudinal modes.", "The sums over the modes are given whether or not the crystal survives to each temperature, and leave out anharmonicity and thermal expansion.", "An instability between the calculated wavevectors could be missed, as could a weak one to a uniform strain.", "The Debye temperature is that of a Debye spectrum with the same mean frequency, and can lie far from the usual one, which rests on the sound waves.", "The dispersion's lines are in the reciprocal axes of the conventional cell, and run from Γ up to the wave that doubles the primitive cell. A point with * is interpolated, which is least sure for the lowest branches, and can make a real mode imaginary. At ζ = 0 the longitudinal modes have their shift for that direction.", "Wavevectors q are in the reciprocal axes of the conventional cell.", "The vibrations are calculated without spin–orbit coupling, which can shift them with such heavy atoms.", "The remaining notes are on the crystal's structure and ground state.", "The gap in r²SCAN is typically 20 to 30% too narrow, by our tests."], "structure": {"origin_choice": 2, "cell": {"a": 7.258, "c": 6.556}, "sites": [["Th", "4a", 0, 0.75, 0.125], ["Ge", "4b", 0, 0.25, 0.375], ["O", "16h", 0, 0.0682, 0.1981]], "relaxed_in": "r²SCAN", "starting_structure": "a measured one from the Crystallography Open Database"}, "values": {"has_imaginary_modes": false, "highest_frequency_cm-1": 853, "optical_frequencies_at_gamma_cm-1": [107, 107, 107, 113, 167, 167, 175, 175, 191, 201, 234, 235, 235, 242, 281, 281, 299, 299, 321, 369, 392, 397, 397, 446, 494, 669, 669, 705, 705, 735, 767, 817, 827], "highest_longitudinal_frequency_at_gamma_cm-1": 832, "frequencies_at_zone_boundary_cm-1": {"q = (0, 0, 1)": [44, 44, 95, 95, 123, 123, 169, 169, 169, 169, 196, 196, 234, 234, 242, 242, 254, 254, 264, 264, 305, 305, 410, 410, 428, 428, 441, 441, 669, 669, 707, 707, 808, 808, 821, 821], "q = (1/2, 0, 1/2)": [57, 96, 100, 105, 134, 137, 141, 159, 162, 169, 193, 196, 216, 235, 248, 249, 249, 272, 278, 291, 329, 340, 349, 388, 388, 401, 476, 504, 670, 705, 709, 731, 753, 798, 815, 842], "q = (1/2, 1/2, 0)": [78, 78, 107, 107, 133, 133, 154, 154, 175, 175, 179, 179, 228, 228, 237, 237, 254, 254, 279, 279, 334, 334, 388, 388, 436, 436, 443, 443, 688, 688, 753, 753, 784, 784, 814, 814]}, "dispersion_cm-1": {"(ζ, 0, 0)": {"ζ = 0": [0, 0, 0, 107, 107, 107, 113, 167, 167, 175, 191, 201, 220, 234, 235, 235, 242, 281, 282, 299, 321, 369, 383, 392, 397, 397, 446, 494, 669, 705, 705, 735, 767, 814, 817, 827], "ζ = 1/2": [32, 62, 100, 115, 120, 123, 138, 161, 173, 182, 185, 189, 219, 232, 236, 240, 242, 266, 273, 295, 302, 345, 387, 405, 416, 421, 441, 468, 669, 705, 706, 744, 775, 815, 815, 819], "ζ = 1": [44, 44, 95, 95, 123, 123, 169, 169, 169, 169, 196, 196, 234, 234, 242, 242, 254, 254, 264, 264, 305, 305, 410, 410, 428, 428, 441, 441, 669, 669, 707, 707, 808, 808, 821, 821]}, "(ζ, ζ, 0)": {"ζ = 0": [0, 0, 0, 107, 107, 107, 113, 167, 167, 175, 191, 201, 220, 234, 235, 235, 242, 281, 282, 299, 321, 369, 383, 392, 397, 397, 446, 494, 669, 705, 705, 735, 767, 814, 817, 827], "ζ = 1/4*": [44, 63, 81, 102, 112, 125, 126, 168, 169, 171, 187, 204, 214, 233, 233, 240, 241, 274, 274, 305, 306, 368, 374, 396, 404, 416, 444, 478, 673, 701, 734, 740, 764, 809, 817, 819], "ζ = 1/2": [78, 78, 107, 107, 133, 133, 154, 154, 175, 175, 179, 179, 228, 228, 237, 237, 254, 254, 279, 279, 334, 334, 388, 388, 436, 436, 443, 443, 688, 688, 753, 753, 784, 784, 814, 814]}, "(0, 0, ζ)": {"ζ = 0": [0, 0, 0, 107, 107, 107, 113, 167, 167, 175, 175, 191, 201, 235, 235, 242, 281, 281, 299, 299, 304, 321, 369, 397, 397, 446, 486, 494, 669, 669, 705, 705, 767, 817, 827, 832], "ζ = 1/2": [58, 58, 98, 98, 130, 132, 146, 149, 149, 193, 193, 203, 217, 227, 227, 227, 254, 283, 283, 296, 329, 329, 365, 386, 386, 404, 482, 512, 670, 670, 705, 705, 761, 807, 814, 853], "ζ = 1": [44, 44, 95, 95, 123, 123, 169, 169, 169, 169, 196, 196, 234, 234, 242, 242, 254, 254, 264, 264, 305, 305, 410, 410, 428, 428, 441, 441, 669, 669, 707, 707, 808, 808, 821, 821]}}, "density_of_states": {"bin_width_cm-1": 50, "percent_of_modes": [1, 6, 12, 14, 13, 9, 6, 7, 5, 4, 1, 0, 0, 5, 6, 3, 8, 0]}, "mean_frequency_cm-1": 357, "mean_frequency_by_element_cm-1": {"Th": 131, "Ge": 305, "O": 427}, "debye_temperature_of_the_mean_frequency_K": 685, "widest_gap_cm-1": 154, "branch_groups": [{"branches": 28, "range_cm-1": [0, 515], "kinetic_energy_percent": {"O": 60, "Th": 21, "Ge": 18}}, {"branches": 8, "range_cm-1": [669, 853], "kinetic_energy_percent": {"O": 89, "Ge": 11}}], "zero_point_energy_meV_per_atom": 66.4, "vibrational_free_energy_meV_per_atom": {"50 K": 66, "100 K": 64, "200 K": 54, "298 K": 37, "600 K": -54, "1000 K": -229}, "vibrational_entropy_J_per_K_mol_atoms": {"50 K": 1.4, "100 K": 5.5, "200 K": 13.9, "298 K": 20.8, "600 K": 35.7, "1000 K": 47.8}, "isochoric_heat_capacity_J_per_K_mol_atoms": {"50 K": 3.2, "100 K": 8.8, "200 K": 15.6, "298 K": 19.1, "600 K": 23.0, "1000 K": 24.2}, "isochoric_specific_heat_at_298_K_J_per_g_K": 0.31, "mean_on_site_force_constant_N_per_m": {"Th": 302, "Ge": 574, "O": 223}, "rms_displacement_along_one_axis_at_298_K_Å": {"Th": 0.063, "Ge": 0.064, "O": 0.091}, "rms_displacement_along_one_axis_at_0_K_Å": {"Th": 0.026, "Ge": 0.034, "O": 0.059}, "rms_displacement_by_axis_at_298_K_Å": {"Th": {"c": 0.057, "perpendicular to c": 0.065}, "Ge": {"c": 0.053, "perpendicular to c": 0.069}, "O": {"c": 0.076, "perpendicular to c": 0.098}}}, "ground_state": {"method": "r²SCAN", "program": "dft", "energy_above_hull_meV_per_atom": 0, "magnetic_order": "none"}, "notes_on_the_results": {"notes": ["The zone's boundary is listed only where a wave doubles the cell. The softest mode there has 73% of its kinetic energy on Th, 17% on Ge and 11% on O, and moves the atoms mostly perpendicular to c. Th moves furthest."]}, "run_times": {"this_property": ["r²SCAN single point, 29 runs: from 11 s (12 atoms, 4×4×4 k-mesh) to 52 s (24 atoms, 32 k-points) on 4 vCPUs, summing to 17 min.", "r²SCAN single point, 12 runs (48 atoms, 16 k-points): 24 to 34 s each on 16 vCPUs (AMD EPYC), summing to 5.9 min.", "r²SCAN DFPT permittivity and Born charges with their ground state (12 atoms, 4×4×4 k-mesh, further k-points of its own for the field's response): 8 s on 16 vCPUs (AMD EPYC).", "phonopy, phonon spectrum and thermal properties from given force constants (12 atoms): 9 s on 4 vCPUs (Intel Xeon).", "phonopy, phonon density of states from given force constants (12 atoms): 4 s on 4 vCPUs (Intel Xeon).", "phonopy, phonon dispersion from given force constants (12 atoms): 1 s on 4 vCPUs (Intel Xeon).", "Together these used 2.8 vCPU-hours."]}}